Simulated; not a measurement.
{"formula": "CuAs2Cl", "space_group": "R3m", "property": "Bader charges", "method": {"name": "r²SCAN+rVV10, with Bader's analysis of the density", "program": "our DFT code", "known_error": "In our tests on over 100 crystals, our DFT code's and VASP's mean charges of an element differed by 0.01 e in the median, and by about 0.3 e at most, in perchlorates, where our DFT code's match a calculation with all the electrons."}, "notes": ["Sites are numbered by element in the order of the structure's list, and are given only where an element's atoms differ by 0.05 e or more.", "A Bader charge is not an oxidation state: in a salt it's usually smaller, and in an alloy it also counts how the atoms share the space.", "Our own script averages the atoms' charges, and gives any maximum of the density on a bond between two like atoms of a non-metal or metalloid to those atoms.", "The remaining notes are on the crystal's structure and ground state.", "r²SCAN binds monovalent Cu in halides too weakly against divalent Cu and the metal, by 0.3 to 0.5 eV for each Cu atom in our tests against measurement. So it makes the real CuCl, CuBr and CuI unstable, and halides with less Cu too stable.", "r²SCAN+rVV10 puts Cu's and Ag's filled d levels too high, so such a compound's gap is typically 0.6 to 1.1 eV too narrow, and can close."], "values": {"mean_charges_e": {"Cu": 0.62, "As": 0.0, "Cl": -0.61}, "charges_of_unlike_sites_e": {"As1": -0.12, "As2": 0.11}, "mean_basin_volumes_Å3": {"Cu": 12.2, "As": 22.6, "Cl": 24.4}}, "structure": {"cell": {"a": 3.584, "c": 22.017}, "sites": [["Cu", "3a", 0, 0, 0], ["As", "3a", 0, 0, 0.2498], ["As", "3a", 0, 0, 0.5189], ["Cl", "3a", 0, 0, 0.7152]], "relaxed_in": "r²SCAN+rVV10", "starting_structure": "a calculated one from the Alexandria database"}, "ground_state": {"method": "r²SCAN+rVV10", "program": "our DFT code", "energy_above_hull_meV_per_atom": 92, "magnetic_order": "none"}, "notes_on_the_results": {"notes": ["The remaining notes are on the crystal's structure and ground state.", "The crystal lies 92 meV per atom above another structure of this formula, one from our own calculations in space group R3m too but with its atoms arranged differently."]}, "run_times": {"this_property": ["Our DFT code, r²SCAN+rVV10 single point with Bader charges (4 atoms, 512 k-points): 14 s on 4 vCPUs (AMD EPYC)."]}}